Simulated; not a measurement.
{"reaction": "[CoF₃(H₂O)₃] + F⁻ ⇌ [CoF₄(H₂O)₂]⁻ + H₂O", "what": "Binding of F⁻, to give Co(III) with 4 × fluoride, at a net charge of −1", "ligand": {"name": "fluoride", "as_a_neutral_molecule": "HF", "SMILES_without_its_movable_protons,_and_with_its_donors_numbered": "[F-:1]"}, "about": "An equilibrium in water at 25 °C and infinite dilution, of the sort that decides what wet etches, cleans and polishes dissolve and keep in solution. A complex here has one central atom, and is given in its lowest form found, with whatever number of bound waters that has. Ions and ligands are crossed to fill series, so many of these species would really precipitate, polymerise or react further, or form too slowly to be seen, and none of that is considered.", "series": ["Binding of F⁻, to give M(III) with 4 × fluoride, at a net charge of −1", "Binding of L, with a charge of −1, to give Co(III) with 4 × L, at a net charge of −1", "Binding of F⁻, to give Co(III) with n × fluoride, at a net charge of +3 − n"], "method": {"solvent": "There are two models of the water, both inside a continuum. The fuller one gives each solute 12 explicit outer waters, beyond any that are bound to its centre. The other has no outer waters. The continuum has no hydrogen bonds, and hydrates small or highly charged ions too weakly, so without outer waters a reaction that neutralises charge is often too favourable by many powers of ten.", "structures": "The learned potential OrbMol-v2, with a cheap continuum and corrections from DFT, searched the number of bound waters, the donors, the protons' places, the shape and the conformation. The lowest forms were then relaxed in B3LYP-D4 by PySCF, in C-PCM water with SMD's radii, with def2-SVP on H to F, def2-TZVP on heavier atoms (less the main groups' f functions), and diffuse functions on N, chalcogens and halogens. They were ranked by their free energy in ωB97M-V, the main method, less 8 kJ/mol for each bound water, which is our estimate of its gain from outer waters. The lowest was given outer waters, as were any close second and any likely form with one or two more bound waters, which may last only among outer ones. The lowest of those was then taken, by that method and the potential's vibrations, or by DFT's own where those were in doubt. It's used in every method. The model with no outer waters uses the form from which that cluster was begun, which needn't be its own lowest. Except under its clusters, a species is described below as it is with no outer waters.", "outer_waters": "The learned potential searched about 250 arrangements of the outer waters on that form, and B3LYP-D4 relaxed the whole of the likeliest cluster in which the solute keeps its protons and ligands. Its vibrations are from one-sided differences of DFT's forces, less the potential's estimate of their anharmonic error. A solute X has the chemical potential of X(H₂O)₁₂, less that of (H₂O)₁₂ at a twelfth of the liquid's concentration. One minimum so stands for the liquid's many arrangements. Bound waters may come off as it relaxes, which leaves more than 12 outer ones, and those further ones are subtracted at water's own chemical potential. The solute's conformation isn't searched again among the waters, so it may keep an inner hydrogen bond that they would really open. A free ligand, or an ion with only water's ligands, usually has the mean of two or three independent searches. Any CCSD(T) value with outer waters is ωB97M-V's, plus what CCSD(T) changes in the reaction without them, in which each proton is for this counted as H₃O⁺ less H₂O. There is none if a species has another form among the waters.", "free_energies": "All methods share the terms for nuclear motion: a rigid rotor with B3LYP-D4's unscaled harmonic vibrations, from differences of its forces, with Grimme's free-rotor entropy for modes under about 100 cm⁻¹. Small imaginary wavenumbers, which waters' nearly free turns often give, count as real. The terms include the spin's multiplicity and the symmetry number, which for a complex and its clusters is that of its donors on the nearest ideal polyhedron, halved if it's chiral and its ligand isn't. A linear complex has the whole molecule's, if that is larger. Other forms, conformers and orbital degeneracy aren't counted. Solutes are at 1 mol/L, and water is the pure liquid.", "stand_ins": "So it searched again, with a closed-shell element standing in for the centre, for the forms of [CoF₃(H₂O)₃], and for the forms and outer waters of [CoF₄(H₂O)₂]⁻. DFT relaxed both results with the real element, and the second was taken if it was clearly lower or a new form.", "energies": "Final energies are single points by PySCF, in the def2-TZVPD basis with density fitting, in SMD's continuum of water at 25 °C, with SMD18's radii for Br and I and at least 2 Å for each metal. Elements past Kr have def2's scalar-relativistic core potentials, and there is no other relativity, no spin–orbit coupling and no counterpoise correction. The second continuum is C-PCM, with 1.2 times the van der Waals radii (1.32 Å for H, and at least 2.4 Å for metals) and no surface tensions. The values in a vacuum are on the same structures. There most ions with two or more negative charges don't bind their last electrons, which only the basis holds in. CCSD(T) is a composite estimate of its basis limit in a vacuum, with ωB97M-V's solvation energy added: Hartree–Fock in quadruple zeta, MP2's correlation extrapolated from triple and quadruple zeta (both by PySCF), and Psi4's DLPNO-CCSD(T) less its local MP2 in triple zeta, with its normal cut-offs, but for a tight one on pairs and looser ones on triples. The bases are jun-cc-pV(n+d)Z for H, B to F and Al to Cl, cc-pwCVnZ for the d block, and aug-cc-pwCVnZ less its highest diffuse shell for the heavier p block, with core potentials from Cu on. The d block's outer cores and the heavier p block's d shells are correlated, and other cores are frozen. On 14 small reactions of ours, the local approximation was 0.014 eV (0.6% of their mean size) from canonical CCSD(T) on average, and at most 0.04 eV (3%), and bound every complex a little too weakly.", "water": "With outer waters, a water molecule's chemical potential is the step from (H₂O)₁₂ to (H₂O)₁₃, by the means of about 16 searches of each. Without them, it's that of one molecule in the continuum, at 55.34 mol/L.", "properties": "Charges, spins and Wiberg's bond orders are of ωB97M-V's orbitals in SMD, in intrinsic atomic orbitals that are built on the free atoms' Hartree–Fock orbitals. The frontier levels are that calculation's too, where the lowest empty one is often a diffuse state, and the dipole is about the centre of mass.", "tests": "Of 464 species that were searched again with twice the starts, 13 came out over 14 kJ/mol lower with outer waters, which is 2.5 powers of ten in a constant, and 13 as much higher. The largest fall was 25 kJ/mol. Of 925 searches of outer waters on ions that had several, 1 ended over 25 kJ/mol above their middle one, or the lower of two. Such a stray is left out, but wouldn't be noticed in a complex with a ligand, which nearly always has only one. In 189 reactions with no outer waters, ωB97M-V/def2-QZVPPD was 2.9 kJ/mol from the main method on average (4.2% of their free energies' mean size). In 189 reactions with no outer waters, ωB97M-V by Psi4 was 0.9 kJ/mol from the main method on average (1.3% of their free energies' mean size).", "runs": "The runs below include those on rival forms, whose warnings needn't apply to the forms that are used."}, "results": [{"model": "with 12 outer waters", "equation": "[CoF₃(H₂O)₃] + F⁻ ⇌ [CoF₄(H₂O)₂]⁻ + H₂O", "known_error": "Against 553 binding constants that were measured, or follow from measured constants, ωB97M-V's values with 12 outer waters were 2.5 powers of ten off on average (50% of their mean size), with a mean error of +1.8. The other methods' average misses were: PBE0-D3(BJ) 3.3, r²SCAN-D4 2.9, CCSD(T) 2.5 (on 131). Between like-charged cases that differ only in the ion or the ligand, the 2741 changes were off by 67% of their measured mean size, and 92% of the 1754 of a power of ten or more had the right sign. Within one oxidation state, the 2708 changes were off by 67% of their measured mean size, and 92% of the 1736 of a power of ten or more had the right sign. The check of ωB97M-V, whose marks were 2 powers of ten, 50% and 85%, was missed. For the 270 with a ligand that we class, like this one, as binding by one donor, the mean error was +0.3, with a standard deviation of 1.9. For the 16 with this case's charges, the mean error was −0.1, with a standard deviation of 2.0. For the 2 with this ion, the mean error was +4.0. For the 44 with this ligand, the mean error was +0.1, with a standard deviation of 1.5.", "scatter": "Independent searches of one solute's outer waters scatter by about 6 kJ/mol, which here is a standard deviation of about 1.5 in the value.", "log₁₀ K of binding": {"ωB97M-V": -2.0, "PBE0-D3(BJ)": -2.5, "r²SCAN-D4": -2.5, "CCSD(T)": -1.2}, "agreement": "The 4 methods agree in sign, and span 1.3, or 65% of ωB97M-V's value. They share the structures and the model of the water, whose errors aren't in that spread."}, {"model": "with no outer waters", "equation": "[CoF₃(H₂O)₃] + F⁻ ⇌ [CoF₄(H₂O)₂]⁻ + H₂O", "known_error": "Against 553 binding constants that were measured, or follow from measured constants, ωB97M-V's values with no outer waters were 9.3 powers of ten off on average (185% of their mean size), with a mean error of +9.3. The other methods' average misses were: PBE0-D3(BJ) 10.0, r²SCAN-D4 10.1, LC-ωPBE-D3(BJ) 10.4, CCSD(T) 9.1 (on 188). Between like-charged cases that differ only in the ion or the ligand, the 2741 changes were off by 121% of their measured mean size, and 93% of the 1754 of a power of ten or more had the right sign. Within one oxidation state, the 2708 changes were off by 120% of their measured mean size, and 93% of the 1736 of a power of ten or more had the right sign. The check of ωB97M-V, whose marks were 2 powers of ten, 50% and 85%, was missed. For the 270 with a ligand that we class, like this one, as binding by one donor, the mean error was +6.9, with a standard deviation of 5.1. For the 16 with this case's charges, the mean error was +8.7, with a standard deviation of 4.2. For the 2 with this ion, the mean error was +27.5. For the 44 with this ligand, the mean error was +14.4, with a standard deviation of 3.7.", "log₁₀ K of binding": {"ωB97M-V": 12.7, "PBE0-D3(BJ)": 12.5, "r²SCAN-D4": 13.4, "LC-ωPBE-D3(BJ)": 11.7, "CCSD(T)": 13.5}, "agreement": "The 5 methods agree in sign, and span 1.8, or 14% of ωB97M-V's value. They share the structures and the model of the water, whose errors aren't in that spread.", "in_another_continuum": {"ωB97M-V in C-PCM": 13.3}}], "free_energy's_parts_kJ_per_mol": {"ωB97M-V energy in a vacuum": -180.3, "ωB97M-V SMD solvation": 116.3, "B3LYP-D4 nuclear motion, with spin and symmetry": -8.5, "total with no outer waters": -72.6, "ωB97M-V change to the model with outer waters": 83.9, "total with 12 outer waters": 11.3}, "species": [{"species": "[CoF₃(H₂O)₃]", "spin": "singlet", "spins_tried": ["singlet", "quintet"], "coordination_number": 6, "shape": "octahedral", "opposite_each_other": ["F and F", "F and H₂O", "H₂O and H₂O"], "bonds_to_the_centre": [{"donor": "F", "B3LYP-D4_lengths_Å": [1.824, 1.841, 1.845], "ωB97M-V_bond_orders": [0.44, 0.39, 0.38]}, {"donor": "H₂O", "B3LYP-D4_lengths_Å": [1.931, 1.932, 1.957], "ωB97M-V_bond_orders": [0.33, 0.33, 0.28]}], "ωB97M-V_charges_e": {"Co": 1.59, "F, on average": -0.72, "H₂O, on average": 0.19}, "most_positive_proton": {"on": "O", "ωB97M-V_charge_e": 0.445, "B3LYP-D4_bond_length_Å": 0.975}, "ωB97M-V_levels_eV": {"highest filled": -11.279, "lowest empty": -0.17}, "ωB97M-V_dipole_D": 5.68, "ωB97M-V_SMD_solvation_energy_kJ_per_mol": -152.5, "CCSD_T1_diagnostic": 0.0259, "B3LYP-D4_zero_point_energy_kJ_per_mol": 220.5, "symmetry_number": 2, "searched": {"relaxations by the learned potential": 1046, "constitutions ranked by DFT": 31, "forms that DFT began to relax": 36}, "other_forms": [{"form": "[CoF₃(H₂O)₃]", "spin": "quintet", "shape": "octahedral", "donors": {"F": 3, "H₂O": 3}, "free_energy_above_it_with_no_outer_waters_kJ_per_mol": {"ωB97M-V": -12.1, "PBE0-D3(BJ)": -53.0, "r²SCAN-D4": -19.1, "LC-ωPBE-D3(BJ)": -19.8}}, {"form": "[CoF₃(H₂O)₂]", "spin": "quintet", "shape": "trigonal bipyramidal", "donors": {"F": 3, "H₂O": 2}, "free_energy_above_it_with_no_outer_waters_kJ_per_mol": {"ωB97M-V": 2.4, "PBE0-D3(BJ)": -44.5, "r²SCAN-D4": -5.6, "LC-ωPBE-D3(BJ)": -13.6}}], "forms_compared_with_outer_waters": {"about": "Each is from its own search, and as DFT left it. Their free energies are by ωB97M-V and the learned potential's vibrations, and are unsure by about 10 kJ/mol. ", "forms": [{"form": "[CoF₃(H₂O)₃]", "spin": "singlet", "shape": "octahedral", "donors": {"F": 3, "H₂O": 3}, "free_energy_kJ_per_mol": 0}, {"form": "[CoF₃(H₂O)₃]", "spin": "quintet", "shape": "octahedral", "donors": {"F": 3, "H₂O": 3}, "free_energy_kJ_per_mol": 10}]}, "its_clusters_with_outer_waters": [{"hydrogen_bonds_given_to_the_outer_waters": 6, "hydrogen_bonds_taken_from_them": 6, "ωB97M-V_charge_on_them_e": 0.21, "B3LYP-D4_bonds_to_the_centre_Å": {"F": [1.861, 1.869, 1.878], "H₂O": [1.907, 1.92, 1.938]}, "ωB97M-V_chemical_potential_less_that_with_no_outer_waters_kJ_per_mol": -59.9}]}, {"species": "F⁻", "spin": "singlet", "ωB97M-V_most_negative_donor's_charge_e": -1.0, "ωB97M-V_levels_eV": {"highest filled": -10.196, "lowest empty": 3.901}, "ωB97M-V_dipole_D": 0.0, "ωB97M-V_SMD_solvation_energy_kJ_per_mol": -358.7, "CCSD_T1_diagnostic": 0.0207, "B3LYP-D4_zero_point_energy_kJ_per_mol": 0.0, "symmetry_number": 1, "its_clusters_with_outer_waters": [{"hydrogen_bonds_given_to_the_outer_waters": 0, "hydrogen_bonds_taken_from_them": 5, "ωB97M-V_charge_on_them_e": -0.36, "ωB97M-V_chemical_potential_less_that_with_no_outer_waters_kJ_per_mol": -73.5}, {"hydrogen_bonds_given_to_the_outer_waters": 0, "hydrogen_bonds_taken_from_them": 4, "ωB97M-V_charge_on_them_e": -0.35, "ωB97M-V_chemical_potential_less_that_with_no_outer_waters_kJ_per_mol": -68.4}, {"hydrogen_bonds_given_to_the_outer_waters": 0, "hydrogen_bonds_taken_from_them": 4, "ωB97M-V_charge_on_them_e": -0.33, "ωB97M-V_chemical_potential_less_that_with_no_outer_waters_kJ_per_mol": -70.5}]}, {"species": "[CoF₄(H₂O)₂]⁻", "spin": "singlet", "spins_tried": ["singlet", "quintet"], "coordination_number": 6, "shape": "octahedral", "opposite_each_other": ["F and F", "F and H₂O", "F and H₂O"], "bonds_to_the_centre": [{"donor": "F", "B3LYP-D4_lengths_Å": [1.837, 1.838, 1.858, 1.858], "ωB97M-V_bond_orders": [0.42, 0.42, 0.37, 0.37]}, {"donor": "H₂O", "B3LYP-D4_lengths_Å": [1.967, 1.968], "ωB97M-V_bond_orders": [0.28, 0.28]}], "ωB97M-V_charges_e": {"Co": 1.61, "F, on average": -0.73, "H₂O, on average": 0.16}, "most_positive_proton": {"on": "O", "ωB97M-V_charge_e": 0.437, "B3LYP-D4_bond_length_Å": 0.974}, "ωB97M-V_levels_eV": {"highest filled": -10.894, "lowest empty": 0.392}, "ωB97M-V_dipole_D": 9.71, "ωB97M-V_SMD_solvation_energy_kJ_per_mol": -364.1, "CCSD_T1_diagnostic": 0.0267, "B3LYP-D4_zero_point_energy_kJ_per_mol": 155.6, "symmetry_number": 2, "searched": {"relaxations by the learned potential": 1503, "constitutions ranked by DFT": 39, "forms that DFT began to relax": 46}, "other_forms": [{"form": "[CoF₄(H₂O)₂]⁻", "spin": "quintet", "shape": "octahedral", "donors": {"F": 4, "H₂O": 2}, "free_energy_above_it_with_no_outer_waters_kJ_per_mol": {"ωB97M-V": -13.4, "PBE0-D3(BJ)": -55.0, "r²SCAN-D4": -20.7, "LC-ωPBE-D3(BJ)": -22.7}}, {"form": "[CoF₄(H₂O)]⁻", "spin": "quintet", "shape": "trigonal bipyramidal", "donors": {"F": 4, "H₂O": 1}, "free_energy_above_it_with_no_outer_waters_kJ_per_mol": {"ωB97M-V": -10.2, "PBE0-D3(BJ)": -58.7, "r²SCAN-D4": -18.1, "LC-ωPBE-D3(BJ)": -28.4}}], "B3LYP-D4_harmonic_wavenumbers_cm⁻¹": "28i 166 177 191 196 215 228 240 264 276 281 395 406 475 518 521 538 644 662 719 737 1586 1592 3705 3708 3776 3778", "B3LYP-D4_atoms_Å": "Co 0.000 0.000 0.000; F -1.291 1.013 -0.870; F 0.105 1.211 1.379; F 1.356 0.806 -0.942; F 1.189 -1.155 0.837; O -1.481 -0.892 0.939; O -0.148 -1.349 -1.425; H -1.431 -0.668 1.885; H 0.421 -2.092 -1.152; H -2.296 -0.463 0.620; H 0.268 -0.993 -2.230", "forms_compared_with_outer_waters": {"about": "Each is from its own search, and as DFT left it. Their free energies are by ωB97M-V and the learned potential's vibrations, and are unsure by about 10 kJ/mol. ", "forms": [{"form": "[CoF₄(H₂O)₂]⁻", "spin": "singlet", "shape": "octahedral", "donors": {"F": 4, "H₂O": 2}, "free_energy_kJ_per_mol": 0}, {"form": "[CoF₄(H₂O)₂]⁻", "spin": "quintet", "shape": "octahedral", "donors": {"F": 4, "H₂O": 2}, "free_energy_kJ_per_mol": 9}]}, "its_clusters_with_outer_waters": [{"hydrogen_bonds_given_to_the_outer_waters": 4, "hydrogen_bonds_taken_from_them": 9, "ωB97M-V_charge_on_them_e": -0.13, "B3LYP-D4_bonds_to_the_centre_Å": {"F": [1.852, 1.861, 1.868, 1.868], "H₂O": [1.931, 1.936]}, "ωB97M-V_chemical_potential_less_that_with_no_outer_waters_kJ_per_mol": -55.9}], "the_first_cluster's_B3LYP-D4_atoms_Å": "Co 0.000 0.000 0.000; F -1.188 1.206 -0.791; F -0.084 0.978 1.570; F 1.473 1.003 -0.560; F 1.174 -1.213 0.785; O -1.457 -1.131 0.573; O -0.002 -0.969 -1.676; H -1.533 -1.248 1.573; H 0.746 -1.640 -1.770; H -2.330 -0.789 0.229; H 0.110 -0.348 -2.460; O 0.348 0.018 3.986; H 1.200 -0.455 3.858; H 0.212 0.456 3.109; O 3.585 -0.530 -1.217; H 4.034 -0.055 -1.933; H 2.828 0.049 -0.960; O 1.339 -3.866 0.398; H 0.392 -4.051 0.206; H 1.316 -2.916 0.651; O -3.539 -0.093 -0.746; H -3.369 -0.702 -1.503; H -2.872 0.614 -0.880; O 2.681 -1.185 2.994; H 2.837 -2.121 3.188; H 2.173 -1.184 2.150; O 0.238 0.575 -3.814; H 0.831 0.165 -4.462; H 0.712 1.391 -3.503; O 1.427 2.708 -2.616; H 0.624 3.234 -2.401; H 1.521 2.127 -1.825; O -2.529 -1.755 -2.735; H -1.638 -1.639 -2.340; H -2.735 -2.695 -2.627; O -1.661 -1.598 3.152; H -1.454 -2.535 3.292; H -0.914 -1.096 3.574; O -0.991 3.723 -1.646; H -1.695 3.834 -2.303; H -1.106 2.805 -1.303; O 2.005 -2.647 -2.024; H 1.895 -3.226 -1.235; H 2.691 -1.985 -1.766; O -1.408 -3.881 -0.128; H -1.540 -3.985 -1.082; H -1.445 -2.912 0.026"}], "run_times": ["a search by a learned potential (OrbMol-v2, with a cheap continuum), with single points by B3LYP-D4 in C-PCM water in PySCF, 7 runs (3 to 14 atoms): 18 to 151 s each on 8 vCPUs (AMD EPYC, Intel Xeon).", "relaxation of the likeliest forms by B3LYP-D4 in C-PCM water, in PySCF, 12 runs (11 to 16 atoms): 115 to 725 s each on 8 vCPUs (AMD EPYC, Intel Xeon).", "a search by a learned potential (OrbMol-v2, with a cheap continuum), with single points and forces by B3LYP-D4 in C-PCM water in PySCF, 4 runs (11 to 16 atoms): 128 to 176 s each on 8 vCPUs (Intel Xeon).", "a search by a learned potential (OrbMol-v2, with a cheap continuum and a closed-shell stand-in for the centre), with single points and forces by B3LYP-D4 in C-PCM water in PySCF, 3 runs (11 to 13 atoms): 173 to 453 s each on 8 vCPUs (Intel Xeon).", "relaxation of the likeliest forms by B3LYP-D4 in C-PCM water, in PySCF, 4 runs (3 to 10 atoms): 17 to 209 s each on 4 vCPUs (AMD EPYC).", "vibrations by B3LYP-D4 in C-PCM water, in PySCF, 4 runs (3 to 11 atoms): 5 to 431 s each on 4 vCPUs (AMD EPYC, Intel Xeon).", "def2-TZVPD single points in PySCF, in four functionals in SMD water, and in ωB97M-V also in C-PCM and a vacuum, 27 runs (1 to 13 atoms): 8 to 439 s each on 4 vCPUs (AMD EPYC, Intel Xeon).", "vibrations by B3LYP-D4 in C-PCM water, in PySCF, 4 runs (11 to 13 atoms): 125 to 188 s each on 16 vCPUs (AMD EPYC, Intel Xeon).", "a search of outer waters by a learned potential (OrbMol-v2, with a cheap continuum), 7 runs (37 to 49 atoms): 409 to 1,031 s each on 32 vCPUs (AMD EPYC, Intel Xeon).", "relaxation with outer waters by B3LYP-D4 in C-PCM water, in PySCF, 9 runs (37 to 49 atoms): 219 to 1,467 s each on 16 vCPUs (AMD EPYC, Intel Xeon).", "def2-TZVPD single points in PySCF, in three functionals in SMD water, 4 runs (47 to 49 atoms): 979 to 1,338 s each on 16 vCPUs (AMD EPYC, Intel Xeon).", "vibrations with outer waters by B3LYP-D4 in C-PCM water, in PySCF, 7 runs (37 to 49 atoms): 590 to 1,502 s each on 32 vCPUs (AMD EPYC).", "single point by B3LYP-D4 in C-PCM water, in PySCF (1 atoms): 10 s on 4 vCPUs (AMD EPYC).", "def2-TZVPD single points in PySCF, in three functionals in SMD water, 3 runs (37 atoms): 510 to 528 s each on 8 vCPUs (AMD EPYC).", "a search by a learned potential (OrbMol-v2, with a cheap continuum and a closed-shell stand-in for the centre), with single points by B3LYP-D4 in C-PCM water in PySCF, 2 runs (8 atoms): 68 to 73 s each on 8 vCPUs (AMD EPYC).", "a search of outer waters by a learned potential (OrbMol-v2, with a cheap continuum), with a closed-shell stand-in for the centre, 2 runs (47 atoms): 1,078 to 1,249 s each on 32 vCPUs (AMD EPYC)."]}